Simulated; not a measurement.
{"subject": "GaAs with Bi on 6.25% of the As sites (1.4×10²¹ cm⁻³)", "series": ["Dopants on 6.25% of the As sites of GaAs (1.4×10²¹ cm⁻³)", "Bi on As in GaAs"], "host": {"name": "GaAs", "space_group": "F-43m", "conventional_vectors_ang": {"a": [5.668, 0.0, 0.0], "b": [0.0, 5.668, 0.0], "c": [0.0, 0.0, 5.668]}, "about": "Its lattice was relaxed beforehand in our DFT code, with r²SCAN.", "conduction_edge_at": "Γ", "valence_edge_at": "Γ"}, "cell": {"about": "One neutral dopant in a periodic cell with the undoped lattice, so the dopants form an ordered array, all of them substitutional, with no pairs, clusters or compensating defects. It doesn't show whether so much can be dissolved, or how much of it would be active in a real sample. In particular, one neutral dopant can't form a negative DX centre by taking another's electron.", "formula": "Ga16As15Bi", "nearest_dopants_apart_ang": 9.8, "vectors_ang": [[-5.668, 5.668, 5.668], [5.668, -5.668, 5.668], [5.668, 5.668, -5.668]]}, "structure": {"method": "r²SCAN in VASP 6.6.1 (our patched build), on a k-mesh of 3×3×3, through Γ, with our own optimiser. PBEsol first relaxed 6 starts with no symmetry in a cell of 64 atoms: the dopant on its site, with its neighbours moved out or in, with a bond broken in either of two ways, and shaken. r²SCAN then relaxed the lowest few there, each with the symmetry that it nearly had, and the best once more with no symmetry and a bond stretched. The lowest, and up to three others that might be lower at this concentration, were then relaxed in this cell. A form with less symmetry is taken only if it's lower by about 0.03 eV. In r²SCAN, a dopant whose valence differs from the replaced atom's began with a moment, and unless one is given lost it, or was lower without it. A hybrid's own relaxation, which wasn't run, might trap a carrier that this leaves free.", "site": "As site, beside 4 Ga", "point_group": "-43m", "keeps_the_site's_symmetry": true, "dopant's_move_ang": 0.0, "bonds_ang": ["Ga 2.633", "Ga 2.633", "Ga 2.633", "Ga 2.633"], "the_replaced_atom's_bonds_ang": ["Ga 2.454", "Ga 2.454", "Ga 2.454", "Ga 2.454"], "atoms_near_the_dopant_ang": ["Bi 0.000 0.000 0.000", "Ga -1.520 -1.520 -1.520", "Ga 1.520 1.520 -1.520", "Ga 1.520 -1.520 1.520", "Ga -1.520 1.520 1.520", "As -0.001 -2.863 2.863", "As -0.001 2.863 -2.863", "As -2.863 -0.001 2.863", "As 2.863 2.863 0.001", "As 2.863 0.001 2.863", "As -2.863 2.863 -0.001", "As 0.001 2.863 2.863", "As 0.001 -2.863 -2.863", "As 2.863 -0.001 -2.863", "As 2.863 -2.863 -0.001", "As -2.863 0.001 -2.863", "As -2.863 -2.863 0.001"]}, "lattice_strain": {"method": "r²SCAN in VASP 6.6.1 (our patched build): the doped cell's stress, less the undoped cell's and corrected for the plane waves' cutoff and the forces left on its atoms, over the host's stiffness. This is the strain that would free the cell, to first order, averaged over the dopant's orientations. It includes the free carriers' own effect. The bands below are at the undoped lattice, and the gap's further change is the undoped host's under this strain, in r²SCAN.", "known_error": "Against measured lattices, for 17 dopants in Si, Ge, diamond, GaAs, GaSb and two oxides, the median error in the strain over the dopants' density was 0.25 Å³, or 9%, with every sign right, which passed our check. In those oxides, Nb's in SrTiO₃ was 1% too large, and Sn's in In₂O₃ 37% too small. It has no layered host.", "mean_linear_strain_percent": 0.741, "linear_strain_over_the_dopants'_density_ang3": 5.4, "gap's_further_change_eV": -0.178}, "bands": {"method": "Each method is a self-consistent run in VASP 6.6.1 (our patched build) on the structure above, with a Gaussian smearing of 0.08 eV and no spin–orbit coupling. Our own script unfolds its orbitals by projecting them on the host's Bloch states. A doped cell's band edge is where most of the weight of the host's edge state has gone, so the dopant's own states may lie in the gap beyond it. Where the dopant splits degenerate states, an edge or valley is the mean of those that fold onto one k-point of the cell. Changes are from the same cell with no dopant, and an edge's own shift is against the mean potential at the cores of the host's atoms beyond the dopant's neighbours. A share on an atom is that of the weight within all the atoms' spheres. Carriers count as free where over half of their orbital (or 35%, if that gives a whole number of them) lies on the host's few states nearest the edge, or nearly all on its nearest dozen, and the edge itself holds some. Two filled orbitals that share one such state evenly count as one. The plane waves reach 430 eV, with the PAW files As_GW, Bi_d_GW and Ga_d_GW. The array folds host states near the conduction edge onto each other, and the dopant's self-consistent potential mixes them. The scattering potential is the root-mean-square matrix element between those that first become nearly level, about 0.41 eV from the edge and 1.11 Å⁻¹ apart, times the cell's volume. Where a second band is nearly level at the same wavevector, the mean includes the element with it too, which may be zero by symmetry. In the Born approximation the rate of scattering between them goes as its square. It isn't a mobility, and says nothing of scattering between other states. It's left out where the dopant mixes them strongly with further levels.", "known_error": "For 11 isovalent dopants in tetrahedral hosts and In₂O₃, HSE06's change of gap, with the lattice free, always had the measured sign, and a median error of 0.02 eV, or 18% (15 to 34% in the meta-GGAs). It missed our check on the differences between one host's dopants. In our tests on F in ZnO and Al in Si, a cutoff of 620 eV with finer grids moved the meta-GGAs' change of gap, Fermi level and mass by at most 1%. For Al in 54 atoms of Si, a finer k-mesh moved HSE06's by 3%, 1% and under 1%. The array's shape matters. For 147 dopants in two shapes of cell, scaled to one concentration, r²SCAN's change of gap differed by a median of 0.012 eV (28% of it), and for one in ten by over 0.04 eV, or more than its own size. ", "HSE06, a screened hybrid": {"k_mesh": "2×2×2, shifted off Γ", "spin": "It was run without spin.", "outcome": "It gives no free carriers.", "undoped_gap_eV": 1.3, "gap_change_eV": -0.109, "conduction_edge": {"shift_eV": 0.041, "weight_kept_percent": 93, "on_the_dopant_percent": 1.9}, "valence_edge": {"shift_eV": 0.151, "weight_kept_percent": 92, "on_the_dopant_percent": 11.0}, "gap_between_the_cell's_filled_and_empty_bands_at_the_k_points_run_eV": 1.191, "next_valleys": [{"band": "conduction", "at": "L", "from_the_edge_when_undoped_eV": 0.414, "change_eV": -0.019}], "conduction_band_at_the_level_that_one_electron_for_each_dopant_would_reach": {"slope_over_the_undoped_band's": 1.02, "at_each_pair_of_k_points": [1.02, 1.02, 1.02, 1.02], "with_only_the_seven_nearest_put_down_to_the_array": 1.01, "with_the_array's_own_slowing": 1.0, "weight_kept_percent": 96, "on_the_dopant_percent": 2.2, "mostly_in_its_shell": "s", "on_the_replaced_atom_when_undoped_percent": 2.4}, "scattering_potential_for_electrons_eV_ang3": 26.0}, "r²SCAN, a meta-GGA": {"k_mesh": "6×6×6, shifted off Γ", "spin": "It was run without spin.", "outcome": "It gives no free carriers.", "gap_change_eV": -0.101, "conduction_edge": {"shift_eV": 0.043, "weight_kept_percent": 94, "on_the_dopant_percent": 1.9}, "valence_edge": {"shift_eV": 0.144, "weight_kept_percent": 92, "on_the_dopant_percent": 11.0}, "gap_between_the_cell's_filled_and_empty_bands_at_the_k_points_run_eV": 0.823, "next_valleys": [{"band": "conduction", "at": "L", "from_the_edge_when_undoped_eV": 0.411, "change_eV": -0.019}], "conduction_band_at_the_level_that_one_electron_for_each_dopant_would_reach": {"slope_over_the_undoped_band's": 1.02, "at_each_pair_of_k_points": [1.02, 1.02, 1.02, 1.02], "with_only_the_seven_nearest_put_down_to_the_array": 1.01, "with_the_array's_own_slowing": 1.0, "weight_kept_percent": 95, "on_the_dopant_percent": 2.1, "mostly_in_its_shell": "s", "on_the_replaced_atom_when_undoped_percent": 2.4}, "scattering_potential_for_electrons_eV_ang3": 26.0}, "TASK, a meta-GGA made for band gaps": {"k_mesh": "6×6×6, shifted off Γ", "spin": "It was run without spin.", "outcome": "It gives no free carriers.", "gap_change_eV": -0.127, "conduction_edge": {"shift_eV": 0.041, "weight_kept_percent": 94, "on_the_dopant_percent": 1.8}, "valence_edge": {"shift_eV": 0.167, "weight_kept_percent": 92, "on_the_dopant_percent": 12.0}, "gap_between_the_cell's_filled_and_empty_bands_at_the_k_points_run_eV": 1.41, "next_valleys": [{"band": "conduction", "at": "L", "from_the_edge_when_undoped_eV": 0.34, "change_eV": -0.015}], "conduction_band_at_the_level_that_one_electron_for_each_dopant_would_reach": {"slope_over_the_undoped_band's": 1.02, "at_each_pair_of_k_points": [1.02, 1.02, 1.02, 1.02], "with_only_the_seven_nearest_put_down_to_the_array": 1.01, "with_the_array's_own_slowing": 1.0, "weight_kept_percent": 95, "on_the_dopant_percent": 1.9, "mostly_in_its_shell": "s", "on_the_replaced_atom_when_undoped_percent": 2.4}, "scattering_potential_for_electrons_eV_ang3": 23.0}, "LAK, a meta-GGA made for gaps and bonding": {"k_mesh": "6×6×6, shifted off Γ", "spin": "It was run without spin.", "outcome": "It gives no free carriers.", "gap_change_eV": -0.143, "conduction_edge": {"shift_eV": 0.026, "weight_kept_percent": 93, "on_the_dopant_percent": 1.8}, "valence_edge": {"shift_eV": 0.169, "weight_kept_percent": 91, "on_the_dopant_percent": 12.0, "split_between": [{"shift_eV": -0.873, "weight_percent": 7}, {"shift_eV": 0.169, "weight_percent": 91}]}, "gap_between_the_cell's_filled_and_empty_bands_at_the_k_points_run_eV": 1.261, "next_valleys": [{"band": "conduction", "at": "L", "from_the_edge_when_undoped_eV": 0.276, "change_eV": -0.01}], "conduction_band_at_the_level_that_one_electron_for_each_dopant_would_reach": {"slope_over_the_undoped_band's": 1.02, "at_each_pair_of_k_points": [1.02, 1.02, 1.02, 1.02], "with_only_the_seven_nearest_put_down_to_the_array": 1.01, "with_the_array's_own_slowing": 1.0, "weight_kept_percent": 96, "on_the_dopant_percent": 2.2, "mostly_in_its_shell": "s", "on_the_replaced_atom_when_undoped_percent": 2.4}, "scattering_potential_for_electrons_eV_ang3": 20.0}, "agreement": "The methods agree on the number of free carriers. At the undoped lattice the gap narrows in HSE06, r²SCAN, TASK and LAK."}, "run_times": ["PBEsol relaxation of a doped cell in VASP, 6 runs (64 atoms): 223 to 331 s each on 8 vCPUs (AMD EPYC).", "r²SCAN relaxation of a doped cell in VASP, 3 runs (64 atoms): 660 to 4,022 s each on 32 vCPUs (AMD EPYC).", "r²SCAN relaxation of a doped cell in VASP (32 atoms): 508 s on 8 vCPUs (AMD EPYC).", "r²SCAN stress of the doped cell in VASP (32 atoms): 878 s on 16 vCPUs (AMD EPYC).", "r²SCAN stress of the undoped cell in VASP (32 atoms): 564 s on 16 vCPUs (Intel Xeon).", "r²SCAN bands of the doped cell in VASP (32 atoms): 674 s on 16 vCPUs (AMD EPYC).", "r²SCAN bands of the undoped cell in VASP (32 atoms): 612 s on 16 vCPUs (AMD EPYC).", "TASK bands of the doped cell in VASP (32 atoms): 765 s on 16 vCPUs (AMD EPYC).", "TASK bands of the undoped cell in VASP (32 atoms): 593 s on 16 vCPUs (AMD EPYC).", "LAK bands of the doped cell in VASP (32 atoms): 1,070 s on 16 vCPUs (Intel Xeon).", "LAK bands of the undoped cell in VASP (32 atoms): 510 s on 16 vCPUs (Intel Xeon).", "HSE06 bands of the doped cell in VASP (32 atoms): 1,802 s on 32 vCPUs (AMD EPYC).", "HSE06 bands of the undoped cell in VASP (32 atoms): 886 s on 32 vCPUs (AMD EPYC)."]}